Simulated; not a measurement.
{"formula": "Ga2Se2S", "space_group": "Cc", "property": "Raman spectrum", "method": {"name": "harmonic modes at Γ, from force constants, Born charges and Raman tensors by perturbation theory in r²SCAN, with Placzek's formula for a powder's areas at 532 nm and 300 K, off resonance", "program": "The DFT code, with our own scripts for the modes, their symmetries and their areas", "known_error": "In our tests on 40 insulators, half of 110 measured Raman lines were met within 1.4%, and nine in ten within 7%; the line of largest area was the one that is measured strongest in 8 of 10 crystals (whose spectra we took from memory), and no efficiency was set against a measured one."}, "notes": ["Strongest means of largest area. Widths aren't calculated, and a narrow line may stand taller.", "Only a few kinds of bond are examined in naming a mode's motion, so it may also stretch others.", "Stability away from Γ wasn't calculated.", "The remaining notes are on the crystal's structure and ground state.", "The gap in r²SCAN is typically 20 to 30% too narrow, by our tests."], "caution": "Some of these results are doubtful; see the notes after them.", "structure": {"cell": {"a": 11.625, "b": 6.636, "c": 7.375, "beta": 120.89}, "sites": [["Ga", "4a", 0, 0.0615, 0], ["Ga", "4a", 0.1574, 0.3972, 0.4925], ["Se", "4a", 0.0217, 0.4161, 0.1071], ["Se", "4a", 0.3595, 0.3997, 0.1147], ["S", "4a", 0.1965, 0.0894, 0.6265]], "relaxed_in": "r²SCAN", "starting_structure": "a calculated one from the Open Quantum Materials Database"}, "values": {"lines_allowed_by_symmetry": 27, "strongest_line_cm-1": 171, "strongest_line_percent_of_area": 35, "strongest_line_efficiency_1e-9_per_cm_per_sr": 1400, "total_efficiency_1e-9_per_cm_per_sr": 3900, "lines": [{"frequency_cm-1": 60, "symmetry": "A′", "area_percent_of_strongest": 11, "kinetic_energy_and_motion": "Ga 46%, Se 38%, S 16%"}, {"frequency_cm-1": 64, "symmetry": "A″", "area_percent_of_strongest": 3, "kinetic_energy_and_motion": "Ga 44%, Se 43%"}, {"frequency_cm-1": 83, "symmetry": "A″", "area_percent_of_strongest": 4, "kinetic_energy_and_motion": "Ga 51%, Se 41%"}, {"frequency_cm-1": 84, "symmetry": "A′", "area_percent_of_strongest": 12, "kinetic_energy_and_motion": "S 41%, Ga 34%, Se 26%"}, {"frequency_cm-1": 91, "symmetry": "A″", "area_percent_of_strongest": 3, "kinetic_energy_and_motion": "Se 43%, Ga 31%, S 26%"}, {"frequency_cm-1": 95, "symmetry": "A′", "area_percent_of_strongest": 36, "kinetic_energy_and_motion": "Se 40%, Ga 32%, S 28%"}, {"frequency_cm-1": 107, "symmetry": "A′", "area_percent_of_strongest": 9, "kinetic_energy_and_motion": "Se 52%, Ga 42%"}, {"frequency_cm-1": 121, "symmetry": "A″", "area_percent_of_strongest": 5, "kinetic_energy_and_motion": "Ga 49%, Se 45%"}, {"frequency_cm-1": 122, "symmetry": "A′", "area_percent_of_strongest": 25, "kinetic_energy_and_motion": "Se 44%, Ga 39%, S 17%"}, {"frequency_cm-1": 132, "symmetry": "A″", "area_percent_of_strongest": 1, "kinetic_energy_and_motion": "S 61%, Se 33%"}, {"frequency_cm-1": 138, "symmetry": "A″", "area_percent_of_strongest": 7, "kinetic_energy_and_motion": "Ga 54%, Se 30%, S 15%"}, {"frequency_cm-1": 171, "symmetry": "A′", "area_percent_of_strongest": 100, "kinetic_energy_and_motion": "Se 40%, Ga 40%, S 20%"}, {"frequency_cm-1": 208, "symmetry": "A″", "area_percent_of_strongest": "<1", "kinetic_energy_and_motion": "Se 60%, Ga 35%"}, {"frequency_cm-1": 209, "symmetry": "A′", "area_percent_of_strongest": 3, "kinetic_energy_and_motion": "Se 52%, Ga 47%"}, {"frequency_cm-1": 214, "symmetry": "A″", "area_percent_of_strongest": 2, "kinetic_energy_and_motion": "Se 57%, Ga 39%"}, {"frequency_cm-1": 216, "symmetry": "A′", "area_percent_of_strongest": 8, "kinetic_energy_and_motion": "Se 63%, Ga 33%"}, {"frequency_cm-1": 217, "symmetry": "A″", "area_percent_of_strongest": 3, "kinetic_energy_and_motion": "Se 67%, Ga 30%"}, {"frequency_cm-1": 219, "symmetry": "A″", "area_percent_of_strongest": 2, "kinetic_energy_and_motion": "Se 60%, Ga 32%"}, {"frequency_cm-1": 219, "symmetry": "A′", "area_percent_of_strongest": 5, "kinetic_energy_and_motion": "Se 60%, Ga 32%"}, {"frequency_cm-1": 231, "symmetry": "A′", "area_percent_of_strongest": 2, "kinetic_energy_and_motion": "Ga 55%, Se 44%"}, {"frequency_cm-1": 233, "symmetry": "A′", "area_percent_of_strongest": 2, "kinetic_energy_and_motion": "Ga 57%, Se 43%"}, {"frequency_cm-1": 233, "symmetry": "A″", "area_percent_of_strongest": 3, "kinetic_energy_and_motion": "Ga 58%, Se 41%"}, {"frequency_cm-1": 237, "symmetry": "A″", "area_percent_of_strongest": "<1", "kinetic_energy_and_motion": "Ga 69%, Se 30%"}, {"frequency_cm-1": 363, "symmetry": "A″", "area_percent_of_strongest": 2, "kinetic_energy_and_motion": "S 63%, Ga 35%; stretches Ga–S"}, {"frequency_cm-1": 368, "symmetry": "A′", "area_percent_of_strongest": 31, "kinetic_energy_and_motion": "S 61%, Ga 38%; stretches Ga–S"}, {"frequency_cm-1": 390, "symmetry": "A′", "area_percent_of_strongest": 1, "kinetic_energy_and_motion": "S 77%, Ga 22%; stretches Ga–S"}, {"frequency_cm-1": 391, "symmetry": "A″", "area_percent_of_strongest": "<1", "kinetic_energy_and_motion": "S 77%, Ga 22%; stretches Ga–S"}], "optical_modes_by_where_symmetry_allows_them": {"Raman and infrared": "13A′ + 14A″"}, "mean_electronic_permittivity": 6.21}, "ground_state": {"method": "r²SCAN", "program": "dft", "energy_above_hull_meV_per_atom": 4, "magnetic_order": "none"}, "notes_on_the_results": {"notes": ["In the vibration at 171 cm⁻¹, with the largest move of an atom taken as 0.1 Å, the first-order changes of length include 0.00 to +0.11 Å for Ga–Se (2.44 to 2.47 Å long, and changing most at 2.47).", "For the three strongest lines, the sites with at least 15% of the kinetic energy are: Ga2 (27%), Se1 (26%) and S (20%) in the A′ line at 171 cm⁻¹; Ga2 (30%), S (28%) and Se2 (27%) in the A′ line at 95 cm⁻¹; S (61%), Ga1 (23%) and Ga2 (15%) in the A′ line at 368 cm⁻¹. An element's sites are numbered in the structure's order.", "With a least direct gap of only 2.04 eV in r²SCAN, the Raman strengths are rough, and in our test a gap of 1.2 eV gave ZnO the wrong strongest line. They grow fast as a gap narrows, so any error in the gap shows in them, and a laser of 2.33 eV that is near the real gap, or above it, gives other strengths, by resonance.", "Polar modes are given at their transverse frequencies, with only the Raman area that is scattered within about 15 cm⁻¹ of those. Their longitudinal and oblique waves scatter at other frequencies, up to 415 cm⁻¹, and are left out of the lines, the total and the shares."]}, "run_times": {"this_property": ["r²SCAN DFPT Γ-point phonons, permittivity and Born charges with their ground state (10 atoms, 4×4×4 k-mesh, further k-points of its own for the field's response): 99 s on 16 vCPUs (Intel Xeon).", "r²SCAN DFPT Raman tensors and χ⁽²⁾ with their ground state (10 atoms, 48 k-points, 294-point k-mesh for the density and further k-points of its own for the field's response): 9.1 min on 16 vCPUs (Intel Xeon).", "Together these used 2.9 vCPU-hours."]}}